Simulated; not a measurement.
{"formula": "Cd4TeSeS2", "space_group": "I-42m", "property": "Seebeck coefficient against doping and temperature", "of": {"carriers": "electrons"}, "method": {"name": "Boltzmann equation at a constant relaxation time, on r²SCAN's bands with spin–orbit coupling and without rVV10", "program": "The DFT code and BoltzTraP2 26.3.1"}, "notes": ["BoltzTraP2 interpolated the bands from 98 k-points that symmetry leaves distinct, and misses further points near the edges by about 1 meV.", "Each mass is that of one parabolic band with as many electrons and the same conductivity or Seebeck coefficient.", "The values without an axis are for grains of all orientations side by side.", "While one sign of carrier conducts, the coefficient depends on how the relaxation time changes with energy, and not on its length. The second set of values has scattering in proportion to the density of states, which in doped crystals missed measurements by more, nearly always falling short, and sometimes had the wrong sign.", "The highest power factor is sought among the dopings of 10¹⁷ to 10²¹ per cm³ that give the coefficient the carriers' own sign, and leave the Fermi level within 0.5 eV of the gap.", "Doping only moves the Fermi level in the static crystal's bands, which is crude at 10²¹ per cm³. Phonon drag and polarons are left out, and whether the crystal can be so doped or so heated isn't calculated.", "The remaining notes are on the crystal's structure and ground state.", "Without spin–orbit coupling, a narrow gap in r²SCAN+rVV10 of a compound of Sb, Te, Hg or Tl can be too wide as well as too narrow.", "With spin–orbit coupling a gap in r²SCAN+rVV10 is usually too narrow, so it needn't be nearer the real one than the gap without."], "caution": "Some of these results are doubtful; see the notes after them.", "structure": {"cell": {"a": 6.09, "c": 12.104}, "sites": [["Cd", "8i", 0.2392, 0.2392, 0.3644], ["Te", "2a", 0, 0, 0], ["Se", "2b", 0, 0, 0.5], ["S", "4d", 0, 0.5, 0.25]], "relaxed_in": "r²SCAN+rVV10", "starting_structure": "a calculated one from the Alexandria database"}, "values": {"net_doping_per_cm3": [1e+18, 1e+19, 1e+20, 1e+21], "seebeck_coefficient_microvolt_per_K": {"300 K": [-227, -80, -23, null], "600 K": [-319, -144, -47, null], "900 K": [-376, -193, -69, null]}, "seebeck_coefficient_with_scattering_by_density_of_states_microvolt_per_K": {"300 K": [-176, -44, -5, null], "600 K": [-260, -91, -11, null], "900 K": [-312, -130, -19, null]}, "seebeck_coefficient_by_axis_microvolt_per_K": {"a": {"300 K": [-227, -79, -23, null], "600 K": [-318, -143, -46, null], "900 K": [-376, -192, -69, null]}, "c": {"300 K": [-228, -80, -23, null], "600 K": [-320, -144, -47, null], "900 K": [-377, -194, -70, null]}}, "conductivity_over_relaxation_time_1e18_per_ohm_m_s": {"300 K": [0.21, 1.9, 12, null], "600 K": [0.19, 1.8, 12, null], "900 K": [0.18, 1.7, 12, null]}, "conductivity_over_relaxation_time_by_axis_1e18_per_ohm_m_s": {"a": {"300 K": [0.21, 1.9, 12, null], "600 K": [0.19, 1.8, 12, null], "900 K": [0.17, 1.6, 12, null]}, "c": {"300 K": [0.22, 1.9, 13, null], "600 K": [0.2, 1.8, 13, null], "900 K": [0.18, 1.7, 12, null]}}, "undoped_seebeck_coefficient_microvolt_per_K": {"600 K": -629, "900 K": -420}, "undoped_seebeck_coefficient_with_scattering_by_density_of_states_microvolt_per_K": {"600 K": -848, "900 K": -562}, "undoped_seebeck_coefficient_by_axis_microvolt_per_K": {"a": {"600 K": -599, "900 K": -397}, "c": {"600 K": -688, "900 K": -466}}, "undoped_conductivity_over_relaxation_time_1e18_per_ohm_m_s": {"600 K": 0.00019, "900 K": 0.01}, "undoped_conductivity_over_relaxation_time_by_axis_1e18_per_ohm_m_s": {"a": {"600 K": 0.00019, "900 K": 0.01}, "c": {"600 K": 0.00019, "900 K": 0.01}}, "undoped_carriers_of_each_sign_per_cm3": {"600 K": 840000000000000.0, "900 K": 4.9e+16}, "fermi_level_above_the_conduction_band_bottom_eV": {"300 K": [0.01, 0.12, 0.46, null], "600 K": [-0.06, 0.1, 0.45, null], "900 K": [-0.14, 0.06, 0.44, null]}, "conductivity_mass_in_electron_masses": {"300 K": [0.13, 0.15, 0.23, null], "600 K": [0.15, 0.16, 0.23, null], "900 K": [0.16, 0.17, 0.24, null]}, "seebeck_mass_in_electron_masses": {"300 K": [0.12, 0.13, 0.17, null], "600 K": [0.13, 0.13, 0.17, null], "900 K": [0.13, 0.14, 0.17, null]}, "highest_power_factor_over_relaxation_time_1e10_W_per_m_K2_s": {"300 K": 1.3, "600 K": 3.7, "900 K": 6.7}, "doping_at_that_power_factor_per_cm3": {"300 K": 4e+18, "600 K": 1e+19, "900 K": 3e+19}, "seebeck_coefficient_at_that_power_factor_microvolt_per_K": {"300 K": -131, "600 K": -134, "900 K": -132}, "gap_of_these_bands_eV": 1.0}, "ground_state": {"method": "r²SCAN+rVV10", "program": "dft", "energy_above_hull_meV_per_atom": 24, "magnetic_order": "none"}, "notes_on_the_results": {"notes": ["The bands have a gap of 1.00 eV, against a gap of 1.14 eV without spin–orbit coupling.", "Within 0.3 eV of their bottom, the conduction bands have minima at Γ (one valley).", "The undoped values hang on the gap, and the coefficient above all on the assumption that electrons and holes have the same relaxation time. At 600 and 900 K they hold only for a perfect crystal, since a real one's defects can outnumber so few carriers. At 600 K the coefficient can be tens of μV/K off, since the sums count no state over 18 kT from the Fermi level. At 300 K the gap is too wide for the sums to give them.", "A null Seebeck coefficient at one doping is where the Fermi level would lie over 0.5 eV beyond the gap, which wasn't calculated."], "on_the_method": {"known_error": "In our only tests with gaps over 1 eV in r²SCAN, on three oxides and TiCoSb, whose gaps reach 2.2 eV, it fell short of all 14 measured coefficients, typically by a third."}}, "run_times": {"this_property": ["r²SCAN single point, 2 runs (8 atoms): 6 s (75 k-points) and 24 s (200 k-points) on 4 vCPUs.", "r²SCAN single point with band energies, 2 runs (8 atoms, 75 k-points): 11 s (bands at 49 k-points) and 15 s (bands at 3 k-points) on 4 vCPUs (Intel Xeon).", "r²SCAN+SOC single point with band energies, 4 runs (8 atoms, 75 k-points): from 14 s (bands at 20 k-points) to 26 s (bands at 59 k-points) on 16 vCPUs (AMD EPYC), summing to 71 s.", "BoltzTraP2, band interpolation and Boltzmann transport (8 atoms, 10 bands, 98 irreducible k-points): 7 s on 4 vCPUs (AMD EPYC).", "BoltzTraP2, band interpolation and search for valleys (8 atoms, 10 bands, 98 irreducible k-points): 7 s on 4 vCPUs (AMD EPYC).", "Together these used 24 vCPU-minutes."]}}